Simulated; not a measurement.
{"molecule": "Y(SH)", "what": "The cross section and rate for the ionisation of (sulfanyl)yttrium by electrons, with its polarisability, in the gas", "formula": "HSY", "ligands": {"SH": "sulfanyl"}, "about": "Each species is calculated as one molecule in vacuum, in its lowest form found. Molecules are chosen to fill series, and some have never been made.", "series": ["The ions of M(SH), in the gas", "The ions of YX, in the gas", "The ions of Y(SH)ₙ, in the gas"], "method": {"structure": "The lowest form found of the neutral, a singlet, from starts that the learned potential OrbMol-v2 proposed. It was relaxed in ωB97X-D3(BJ), in PySCF.", "cross_section": "The binary-encounter-Bethe (BEB) model of Kim and Rudd (Phys. Rev. A 50, 3954), a formula with no fitted constant, on the binding and kinetic energies of Hartree–Fock orbitals from PySCF 2.15.1. Those are in def2-TZVP. The level with the largest share (99%) of the orbital that ωB97X-D3(BJ)'s ion lacks is moved to ωB97M-V's vertical ionisation energy, as is any that lies above that, and the others keep Hartree–Fock's energies, which are often too deep. The rates depend strongly on those levels, so they're rougher than the peak. It's the total over all the ions that a collision gives, but leaves out excitation followed by autoionisation. Orbitals of like energies are listed together. Atoms beyond Ne have that basis uncontracted, and SBKJC core potentials, after Huo and Kim (Chem. Phys. Lett. 319, 576). Ionisation from those cores is left out.", "on_G₀W₀'s_levels": "The same sum, on ωB97X-D3(BJ)'s orbitals in that basis, with their binding energies from PySCF's G₀W₀ (density-fitted, by analytic continuation), and with no level moved. Each estimates a band of the photoelectron spectrum, without spin–orbit coupling, though beyond about 20 eV a real band often breaks up into satellites. Levels that DFT puts deeper than 40 eV only keep DFT's energies, and are marked so. A level's make-up is Löwdin's, in the free atoms' orbitals.", "dipole_and_polarisability": "ωB97M-V without its VV10 term, in PySCF, with all electrons in x2c-TZVPPall and diffuse functions. The polarisability is the electronic part alone, from the dipole in small static fields."}, "checks_against_measurements": ["On 1 measured peak cross section of a transition metal's compound, BEB on Hartree–Fock's levels is off by 0.30 Å² (2.0%), but that is too few to judge. BEB on G₀W₀'s levels is off by 9.7%.", "The rates, and the cross sections away from the peak, aren't checked.", "On 23 measured first photoelectron bands of transition metals' compounds (mostly closed shells), G₀W₀ is off by a mean of 0.25 eV (2.6%) and at most 0.7 eV, which passes the limit of 5% that was set beforehand. Their deeper levels aren't checked.", "On 16 measured polarisabilities (of hydrides, halides, three metallocenes and OsO4), ωB97M-V is off by a mean of 0.31 Å³ (3.6%), which passes the limit of 6% that was set beforehand, as do its trends. It had no case like this one, so this counts as unchecked."], "vertical_ionisation_energy_eV": {"ωB97M-V": 6.41, "PBE0-D3(BJ)": 6.18, "r²SCAN-D4": 5.92, "B2GP-PLYP-D3(BJ)": 6.34, "CCSD(T)": 6.5}, "Hartree–Fock_orbitals_[binding_eV,kinetic_eV,electrons]": [[5.9, 9.3, 2, "moved to the ionisation energy"], [10.1, 16.9, 2], [11.0, 20.4, 2], [14.3, 18.2, 2], [25.2, 13.0, 2], [37.1, 36.5, 6], [62.6, 24.6, 2]], "BEB_cross_section_Å²": {"8 eV": 1.2, "10 eV": 2.5, "12 eV": 3.95, "15 eV": 5.84, "20 eV": 8.06, "30 eV": 10.0, "50 eV": 10.7, "70 eV": 10.2, "100 eV": 9.21, "200 eV": 6.65, "500 eV": 3.66, "1000 eV": 2.16}, "its_peak": {"eV": 48, "Å²": 10.7}, "BEB_rate_coefficient_for_Maxwellian_electrons_m³_per_s": {"kT = 2 eV": {"value": 2.8e-15, "with_the_methods'_highest_and_lowest_ionisation_energies": [2.6e-15, 4e-15]}, "kT = 3 eV": {"value": 1.1e-14, "with_the_methods'_highest_and_lowest_ionisation_energies": [1.1e-14, 1.5e-14]}, "kT = 5 eV": {"value": 4.1e-14, "with_the_methods'_highest_and_lowest_ionisation_energies": [3.9e-14, 4.9e-14]}, "kT = 10 eV": {"value": 1.3e-13, "with_the_methods'_highest_and_lowest_ionisation_energies": [1.2e-13, 1.4e-13]}}, "on_G₀W₀'s_levels": {"G₀W₀_levels_[binding_eV,kinetic_eV,electrons,make-up]": [[6.3, 11.1, 2, "80% Y 5s"], [9.6, 17.3, 2, "88% S 3p"], [10.4, 20.7, 2, "85% S 3p"], [13.6, 18.3, 2, "56% S 3p, 25% H 1s"], [21.4, 13.0, 2, "70% S 3s"], [33.9, 36.4, 6, "99% Y 4p"], [55.3, 24.7, 2, "99% Y 4s", "DFT's"]], "BEB_cross_section_Å²": {"8 eV": 1.23, "10 eV": 2.55, "12 eV": 4.13, "15 eV": 6.15, "20 eV": 8.45, "30 eV": 10.6, "50 eV": 11.4, "70 eV": 10.9, "100 eV": 9.86, "200 eV": 7.11, "500 eV": 3.91, "1000 eV": 2.31}, "its_peak": {"eV": 48, "Å²": 11.4}, "BEB_rate_coefficient_for_Maxwellian_electrons_m³_per_s": {"kT = 2 eV": 2.9e-15, "kT = 3 eV": 1.2e-14, "kT = 5 eV": 4.3e-14, "kT = 10 eV": 1.3e-13}, "agreement": "Its first level, at 6.31 eV, is 1% below ωB97M-V's vertical ionisation energy. Its peak is 7% above that on Hartree–Fock's levels, and its rate at kT = 3 eV is 4% above theirs."}, "in_ωB97M-V": {"dipole_moment_D": 2.68, "mean_polarisability_Å³": 21.2}, "atoms_in_ωB97X-D3(BJ)_Å": "Y 0.000 0.000 0.000; S -1.389 1.360 -1.540; H -0.297 1.951 -2.066", "run_times": ["ωB97X-D3(BJ) relaxations of a neutral species, with its vibrations, and its single points in four functionals and with spin–orbit coupling, and its ions at that structure, its Hartree–Fock orbitals and its dipole in small fields, in PySCF (3 atoms): 168 s on 4 vCPUs (AMD EPYC).", "ωB97X-D3(BJ) single points of a neutral and its cation, with the neutral's Hartree–Fock orbitals and G0W0 levels, in PySCF (3 atoms): 20 s on 4 vCPUs (AMD EPYC)."]}